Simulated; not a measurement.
{"material": "amorphous SiO₂/largely crystalline HfO₂ with an oxide layer of Eu, at 3.6×10¹⁴ cations/cm²", "family": "thinner and thicker dipole layers between amorphous silica and largely crystalline hafnia", "design": {"dopant": "Eu", "codopant": null, "share": 50, "cations": 4}, "added_cations_1e14_per_cm2": {"Eu": 3.63}, "method": "Learned potentials made this structure. NEP89 quenched the two films, and PET-MAD relaxed them, and then, with every mass set to 25 u, melted the middle of the stack at 5000 K, held it at 3200 K for 4.5 ps, cooled it to 1400 K in 9 ps and then to 100 K, and relaxed it. r²SCAN in VASP at 420 eV (PAW, Γ point, dipole correction) then relaxed it for up to 12 steps, towards 0.12 eV/Å. Atoms tagged 0 stayed where the potentials put them, and those tagged 2 moved as one body. A threshold shift is the vacuum step of a blank, which is the same stack with a layer of HfO₂, less this stack's. The learned potential is poor for open 4f shells, so it melted Y in place of Eu, and only the DFT relaxation tells the two apart. There Eu is trivalent, with its 4f electrons held in the core, so their levels are left out of the gap. Our DFT code has no PAW file of Eu, Gd or Yb with 4f in the core, so VASP calculated these cells. The undoped ones are our DFT code's. The blank's layer has as many cations as this one. What HSE06 adds to the blank is taken from a blank with eight. No cell was tested for whether bonds still join the silica to the hafnia.", "check_against_measurements": "At this dose the method failed its check. With La, Al and Y, mean shifts from the blank were 0.165 V off, where predicting no shift gives 0.166, though the three came out in the measured order. From the stack with no layer, which wasn't the check's zero, they were 0.05 V off. The measured values were interpolated or scaled from other doses, and the other elements and quantities are unchecked at this one. No measured shift was compared for Eu.", "limits": "There is no silicon channel, gate metal or fixed charge, and the layer was put at the interface by hand. The potentials have no explicit long-range electrostatics. PET-MAD's energies favour large dipoles more than r²SCAN's do, so it probably exaggerates differences between layers. The slab's free faces can set its gap. The melt's height is fixed by an assumed volume for each oxide, which the added thickness mostly repeats.", "note": "This is one small glass. Its step scatters from glass to glass by 0.6 to 1.2 V, depending on the layer, so only the mean of many is a prediction. A state's shares are of its weight inside VASP's PAW spheres, and another division would give other shares.", "zero_of_the_shifts": "The blank only adds HfO₂ to HfO₂, which should shift nothing, yet its vacuum step lies 0.21 ± 0.05 V from that of the stack with no layer, for an unknown cause. So the zero of these shifts is unsure by about that much, and those from the blank were mostly more negative than the measured ones.", "threshold_shift_of_all_cells_V": {"mean": -0.26, "standard_error": 0.078, "cells": 127, "mean_from_the_stack_with_no_layer": -0.049}, "r2SCAN": {"vacuum_step_hafnia_less_silica_eV": -1.669, "slab_gap_eV": 3.741, "highest_filled_state_shares": {"O": 0.78, "Si": 0.0, "Hf": 0.03, "Eu": 0.2}, "lowest_empty_state_shares": {"O": 0.14, "Si": 0.0, "Hf": 0.86, "Eu": 0.0}, "threshold_shift_V": -0.064, "largest_force_left_eV_per_angstrom": 0.568, "dopants": {"Eu": {"effective_coordination_number": 5.49, "oxygen_bond_angstrom": 2.314, "share_of_its_oxygens_on_Si": 0.47, "share_of_its_oxygens_on_Hf": 0.63}}, "Si_O_Si_bridges": 41, "oxygens_on_one_Si": 14, "O_O_bonds": 0}, "structure_from_the_learned_potentials": {"cell_angstrom": [10.5, 10.5, 28.0], "elements": "O O O O Si O O Si Si Si O O Si O O O O Si Si O O O O O Si Si O Si O O O O O Si Si Si O Si Si Si Si O O O O O O Si O O O O O O O O O O Si Si Si O O Si O O Si O O O Si O O O O O Hf O O Hf O O O O Hf O O O O O O O Hf O Hf O Hf O O Hf O O Hf Hf Hf Hf O Hf Hf O O Hf O O Hf O O O O O O Hf Hf O Hf O O O O O Hf Hf Hf O O Hf O Hf O O Hf O O O O Eu Eu O O O Eu Eu O O", "tags": "1011010000011000100100010110010101111111100011011001010111101110100100012111122221221221111122111222111211122112121221212111211212122222122112221111111111", "positions_angstrom": [[4.882, 5.258, 10.188], [8.428, 9.501, 7.436], [1.224, 2.655, 9.617], [1.392, 5.565, 16.393], [6.46, 1.243, 5.959], [9.209, 5.303, 12.562], [7.334, 5.438, 5.676], [0.918, 10.482, 6.473], [5.293, 10.36, 8.204], [8.407, 6.592, 6.135], [3.147, 2.494, 6.042], [4.034, 5.991, 12.716], [7.751, 9.286, 10.991], [2.041, 4.934, 6.012], [6.105, 4.55, 7.926], [6.341, 0.931, 7.552], [5.028, 10.368, 9.769], [0.314, 2.493, 8.286], [7.405, 8.448, 8.131], [1.624, 10.277, 10.144], [0.814, 1.424, 7.196], [8.409, 8.034, 5.304], [5.873, 8.886, 7.743], [5.588, 3.776, 12.162], [0.693, 5.272, 6.88], [5.114, 10.362, 11.354], [7.971, 0.239, 10.247], [3.574, 0.929, 6.088], [9.287, 2.164, 8.679], [5.174, 2.731, 9.736], [3.861, 0.274, 7.563], [3.688, 9.927, 12.01], [2.281, 0.068, 5.575], [1.221, 9.035, 9.214], [5.25, 5.336, 11.814], [10.464, 4.7, 16.59], [5.633, 1.27, 11.891], [0.983, 6.798, 9.584], [8.706, 1.68, 10.162], [0.267, 5.213, 12.214], [2.129, 10.429, 11.683], [7.872, 6.982, 7.627], [10.147, 10.115, 5.525], [5.003, 0.852, 5.289], [6.223, 9.251, 11.797], [2.292, 7.831, 9.614], [0.218, 3.897, 7.545], [6.028, 2.636, 11.129], [2.106, 1.54, 11.855], [9.927, 5.966, 6.109], [1.153, 6.205, 8.108], [6.957, 3.681, 14.82], [7.592, 0.254, 5.299], [1.246, 9.721, 12.794], [3.555, 4.084, 8.053], [8.774, 9.012, 12.144], [3.757, 4.319, 14.986], [7.599, 2.726, 10.725], [0.904, 2.402, 11.191], [6.264, 4.364, 6.294], [7.208, 2.094, 15.289], [10.434, 8.086, 9.611], [0.651, 5.765, 10.727], [4.898, 4.13, 8.966], [9.97, 1.593, 11.209], [6.743, 2.852, 5.844], [3.355, 4.049, 6.427], [0.772, 3.678, 12.12], [0.94, 9.397, 7.677], [4.732, 4.597, 5.739], [8.635, 9.6, 5.826], [7.513, 8.32, 9.736], [4.638, 9.56, 20.895], [8.9, 9.54, 16.935], [4.069, 6.235, 16.965], [6.547, 4.648, 17.706], [2.726, 5.89, 14.467], [7.407, 0.813, 22.655], [2.109, 9.558, 20.689], [0.867, 2.56, 22.277], [7.406, 7.816, 22.667], [8.701, 7.077, 15.104], [7.406, 4.308, 22.661], [4.963, 4.314, 22.704], [4.592, 1.028, 17.213], [4.963, 7.808, 22.706], [4.642, 2.562, 20.89], [8.734, 7.836, 19.081], [8.31, 0.852, 18.982], [8.582, 4.235, 19.173], [5.695, 1.599, 15.623], [5.477, 2.296, 18.372], [6.112, 2.56, 22.284], [9.885, 9.559, 20.898], [5.399, 4.654, 15.976], [6.144, 6.151, 15.028], [9.877, 7.805, 16.586], [4.965, 0.812, 22.706], [7.358, 6.068, 20.706], [6.11, 9.56, 22.287], [1.081, 7.897, 17.901], [3.427, 7.879, 19.007], [8.135, 5.43, 14.21], [0.862, 6.06, 22.28], [2.008, 2.476, 18.472], [2.105, 9.569, 18.581], [0.452, 8.509, 15.141], [3.524, 7.81, 21.175], [6.106, 6.061, 22.287], [2.848, 4.348, 18.912], [0.856, 0.649, 18.289], [8.771, 7.812, 21.188], [9.55, 5.846, 17.424], [7.356, 9.562, 20.702], [7.328, 2.735, 18.601], [4.641, 6.062, 20.887], [10.219, 4.314, 22.708], [1.157, 5.931, 13.337], [2.16, 7.813, 22.653], [3.302, 9.694, 16.872], [9.887, 6.064, 20.894], [2.498, 6.216, 18.217], [7.572, 9.453, 18.511], [3.312, 0.79, 19.069], [3.527, 4.311, 21.172], [0.332, 3.324, 17.431], [8.229, 1.104, 14.535], [2.113, 2.563, 20.689], [6.607, 7.527, 17.791], [2.16, 4.307, 22.646], [4.954, 8.218, 16.797], [3.529, 0.81, 21.172], [8.775, 4.312, 21.187], [10.22, 0.812, 22.706], [9.889, 2.564, 20.894], [0.865, 9.558, 22.279], [3.424, 7.735, 14.743], [8.777, 0.811, 21.184], [2.16, 0.808, 22.643], [6.539, 6.186, 12.337], [7.785, 6.02, 18.565], [2.111, 6.067, 20.693], [10.218, 7.808, 22.711], [7.362, 2.566, 20.7], [5.72, 8.966, 15.235], [2.192, 9.677, 14.855], [9.656, 9.985, 13.824], [0.584, 0.63, 15.119], [7.972, 2.31, 16.747], [3.003, 2.17, 16.859], [9.883, 1.19, 16.743], [5.44, 7.714, 13.534], [5.736, 9.904, 17.882], [9.612, 4.416, 15.262]]}, "structure_after_r2SCAN": {"cell_angstrom": [10.5, 10.5, 28.0], "elements": "O O O O Si O O Si Si Si O O Si O O O O Si Si O O O O O Si Si O Si O O O O O Si Si Si O Si Si Si Si O O O O O O Si O O O O O O O O O O Si Si Si O O Si O O Si O O O Si O O O O O Hf O O Hf O O O O Hf O O O O O O O Hf O Hf O Hf O O Hf O O Hf Hf Hf Hf O Hf Hf O O Hf O O Hf O O O O O O Hf Hf O Hf O O O O O Hf Hf Hf O O Hf O Hf O O Hf O O O O Eu Eu O O O Eu Eu O O", "tags": "1011010000011000100100010110010101111111100011011001010111101110100100012111122221221221111122111222111211122112121221212111211212122222122112221111111111", "positions_angstrom": [[4.801, 5.31, 10.096], [8.428, 9.501, 7.436], [1.272, 2.635, 9.597], [2.178, 5.572, 16.428], [6.46, 1.243, 5.959], [9.876, 5.619, 12.53], [7.334, 5.438, 5.676], [0.918, 10.482, 6.473], [5.293, 10.36, 8.204], [8.407, 6.592, 6.135], [3.147, 2.494, 6.042], [4.482, 6.233, 12.708], [7.837, 9.284, 11.037], [2.041, 4.934, 6.012], [6.105, 4.55, 7.926], [6.341, 0.931, 7.552], [5.041, 10.453, 9.766], [0.314, 2.493, 8.286], [7.405, 8.448, 8.131], [1.761, 10.31, 10.074], [0.814, 1.424, 7.196], [8.409, 8.034, 5.304], [5.873, 8.886, 7.743], [5.738, 3.962, 12.111], [0.693, 5.272, 6.88], [5.139, 10.474, 11.347], [8.188, 0.234, 10.382], [3.574, 0.929, 6.088], [9.287, 2.164, 8.679], [5.163, 2.764, 9.774], [3.861, 0.274, 7.563], [3.74, 10.013, 12.048], [2.281, 0.068, 5.575], [1.4, 9.052, 9.158], [5.469, 5.504, 11.591], [11.282, 4.694, 16.574], [5.606, 1.386, 11.932], [1.37, 6.817, 9.562], [8.767, 1.734, 10.197], [0.947, 5.329, 12.263], [2.148, 10.374, 11.638], [7.872, 6.982, 7.627], [10.147, 10.115, 5.525], [5.003, 0.852, 5.289], [6.284, 9.409, 11.733], [2.593, 7.922, 9.334], [0.218, 3.897, 7.545], [6.052, 2.729, 11.147], [2.065, 1.459, 11.919], [9.927, 5.966, 6.109], [1.153, 6.205, 8.108], [7.878, 3.638, 14.494], [7.592, 0.254, 5.299], [1.335, 9.459, 12.654], [3.555, 4.084, 8.053], [8.627, 8.803, 12.331], [4.472, 4.415, 14.8], [7.602, 2.73, 10.694], [1.001, 2.45, 11.196], [6.264, 4.364, 6.294], [7.956, 2.081, 15.061], [10.757, 8.037, 9.772], [1.472, 5.873, 10.83], [4.898, 4.13, 8.966], [10.005, 1.814, 11.25], [6.743, 2.852, 5.844], [3.355, 4.049, 6.427], [1.12, 3.744, 12.112], [0.94, 9.397, 7.677], [4.732, 4.597, 5.739], [8.635, 9.6, 5.826], [7.594, 8.397, 9.724], [5.429, 9.544, 20.64], [9.692, 9.487, 16.734], [4.847, 6.196, 16.734], [7.319, 4.647, 17.366], [3.486, 6.059, 14.521], [8.198, 0.798, 22.399], [2.9, 9.542, 20.433], [1.658, 2.544, 22.022], [8.198, 7.8, 22.411], [9.582, 7.202, 15.08], [8.198, 4.293, 22.405], [5.755, 4.298, 22.448], [5.339, 1.069, 17.008], [5.755, 7.792, 22.45], [5.434, 2.546, 20.634], [9.511, 7.809, 18.8], [9.074, 0.84, 18.737], [9.257, 4.234, 18.948], [6.348, 1.91, 15.443], [6.195, 2.363, 18.159], [6.903, 2.545, 22.028], [10.677, 9.544, 20.642], [6.231, 4.46, 15.614], [7.071, 5.97, 14.727], [10.785, 7.758, 16.714], [5.756, 0.797, 22.45], [8.149, 6.053, 20.45], [6.902, 9.544, 22.031], [1.903, 7.853, 17.983], [4.308, 7.904, 18.766], [9.095, 5.446, 14.301], [1.653, 6.045, 22.024], [2.81, 2.469, 18.283], [2.945, 9.57, 18.356], [1.471, 8.286, 15.288], [4.315, 7.794, 20.919], [6.898, 6.045, 22.031], [3.709, 4.307, 18.735], [1.689, 0.633, 18.129], [9.562, 7.796, 20.933], [10.278, 5.814, 17.303], [8.148, 9.546, 20.446], [8.054, 2.722, 18.369], [5.432, 6.046, 20.631], [11.01, 4.298, 22.452], [1.844, 5.862, 13.485], [2.951, 7.798, 22.397], [4.083, 9.764, 16.632], [10.678, 6.048, 20.638], [3.381, 6.185, 18.086], [8.295, 9.436, 18.262], [4.14, 0.792, 18.836], [4.318, 4.296, 20.916], [1.117, 3.324, 17.406], [8.808, 0.921, 14.401], [2.905, 2.547, 20.433], [7.248, 7.551, 17.76], [2.952, 4.291, 22.39], [5.661, 8.233, 16.591], [4.32, 0.795, 20.916], [9.566, 4.297, 20.931], [11.011, 0.796, 22.451], [10.681, 2.548, 20.638], [1.657, 9.542, 22.023], [4.388, 7.878, 14.791], [9.568, 0.796, 20.928], [2.951, 0.792, 22.387], [6.818, 6.365, 11.663], [8.445, 6.011, 18.343], [2.902, 6.051, 20.438], [11.009, 7.793, 22.455], [8.153, 2.55, 20.444], [6.859, 8.813, 15.232], [2.84, 9.76, 14.544], [9.935, 9.421, 14.045], [1.088, 0.423, 14.926], [8.688, 2.326, 16.531], [3.712, 2.146, 16.623], [10.61, 1.171, 16.611], [6.307, 7.729, 13.358], [6.506, 9.992, 17.639], [10.509, 4.354, 15.207]]}, "run_times": ["melt and quench of 2 cells with the learned potential PET-MAD, 64 runs (154 atoms): 1,886 to 5,614 s each on 4 vCPUs (AMD EPYC, Intel Xeon).", "r²SCAN relaxation in VASP, 127 runs (154 atoms): 874 to 3,984 s each on 16 vCPUs (AMD EPYC, Intel Xeon).", "HSE06 single point in VASP, 4 runs (154 atoms): 1,485 to 1,872 s each on 16 vCPUs (AMD EPYC, Intel Xeon)."]}